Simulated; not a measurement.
{"formula": "AgInBi", "space_group": "F-43m", "property": "optical response and colour of a metal", "method": {"name": "r²SCAN+rVV10", "program": "dft", "known_error": "In our tests on 21 metals, its reflectance near 633 nm missed the measured one by 4 percentage points in the median, but by 19 to 28 in copper, TiN and AuAl₂, and in an earlier test by 38 in VN."}, "notes": ["The spectrum is that of independent particles, without local fields or spin–orbit coupling. The free electrons' damping isn't calculated, but taken as 0.1 eV. The transitions between bands are smeared by 0.1 eV, and their lifetimes, which would smooth peaks and dips, are left out.", "A reflectance is a flat surface's at normal incidence, and the colour is that of its mirror reflection in daylight. They and ε are means over polarisations. The film is free-standing and has that mean ε, and the sunlight is AM1.5G. The sphere is far smaller than the wavelength, and a value for a range is a mean over photon energy.", "r²SCAN+rVV10 puts the filled d bands of Ag too high, so any transitions from them begin too low, in a true metal by some tenths of an eV.", "The lowest plasmon is taken as the first energy at which ε₁ rises through zero with an ε₂ under 2, or under 5 if that zero is sharp. The strongest peak of energy loss can lie far higher. Over 8 eV ε₁ often grazes zero, so the plasmon can be many eV wide, and another zero could have counted. Its energy hasn't been tested against measurement."], "structure": {"cell": {"a": 6.814}, "sites": [["Ag", "4a", 0, 0, 0], ["In", "4c", 0.25, 0.25, 0.25], ["Bi", "4d", 0.75, 0.75, 0.75]], "relaxed_in": "r²SCAN+rVV10", "starting_structure": "a calculated one from the Alexandria database"}, "values": {"unscreened_plasma_energy_of_free_electrons_eV": 7.31, "lowest_plasmon_eV": 11.41, "interband_onset_eV": null, "reflectance_percent": {"450 nm": 68, "550 nm": 70, "633 nm": 78, "650 nm": 79}, "permittivity_at_633_nm": {"ε1": -19, "ε2": 13}, "interband_ε2": {"0.5 eV": 25, "0.75 eV": 26, "1 eV": 29, "1.25 eV": 51, "1.5 eV": 25, "2 eV": 12, "3 eV": 6.6, "5 eV": 4.7}, "plasmonic_quality_−ε1/ε2_at_633_nm": 1.4, "colour_CIELAB": {"L*": 88, "a*": 3, "b*": 3, "C*": 5}, "sunlight_absorbed_by_an_opaque_piece_percent": 24, "daylight_through_a_10_nm_film_percent": 28, "absorption_of_a_small_sphere_in_water_um2_per_um3": {"400 to 700 nm": 17, "700 to 1350 nm": 2.7}, "mean_interband_ε2_from_800_to_2500_nm": 32}, "ground_state": {"method": "r²SCAN+rVV10", "program": "dft", "energy_above_hull_meV_per_atom": 110, "magnetic_order": "none"}, "notes_on_the_results": {"notes": ["With the transitions between bands, the lowest plasmon lies at 11.41 eV, where the mean ε₁ rises through zero and ε₂, with the free electrons' part, is 0.78.", "Up to 8 eV, the mean ε₂ of the transitions between bands has local peaks of 52 at 1.2 eV and 10 at 4.2 eV. It is already over 1 at 0.3 eV, the lowest energy that is looked at, so no onset is given. A clear window, in which it stays under 1 just above the plasmon, is looked for only where the plasmon lies under 5 eV.", "Between 0.5 and 5 eV, a small sphere of it in water absorbs with its most prominent peak at 3.44 eV, where its cross-section for each volume is 69 μm² per μm³ and ε is −3.4 + 5.3i. By 5 eV that cross-section has risen further, to 111. The sphere's plasmon needs ε₁ near −3.5 and a small ε₂."]}, "run_times": {"this_property": ["r²SCAN+rVV10 single point with independent-particle optics (3 atoms, 9×9×9 k-mesh, 47 bands, k·p interpolation between the k-points): 33 s on 4 vCPUs (Intel Xeon)."]}}